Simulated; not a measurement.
{"formula": "SiC", "space_group": "P6_3mc", "property": "point defect", "of": {"defect": "interstitial C"}, "method": {"name": "HSE06 supercell at one k-point, with the atoms relaxed from where r²SCAN left them after a search in PBEsol, and corrected for its size, with r²SCAN's changes of energy in a larger supercell of 184 atoms", "program": "VASP 6.6.1, with our DFT code for the band gap and the permittivities, and pydefect 0.10.1 for the correction", "known_error": "This sort of defect wasn't checked systematically, but donors' levels deeper than 0.1 eV were 0.3 eV from measured ones on average, and anion vacancies' 0.5 eV; those tests had no larger supercell and no relaxation in the hybrid."}, "notes": ["Charges from +4 to −2 were calculated, in a supercell of 96 atoms whose images lie 10.1 Å apart. There, at one mean-value k-point, away from Γ, VASP relaxed 43 defect structures with PBEsol, and then, with r²SCAN, the best at each charge that the defect held. A relaxation stops, often at its first step in the second functional, once it is predicted to gain under 4 meV more in the first or 8 meV in the second, and that gain is counted. One that runs out of steps may have up to 50 meV left. The size correction (after Kumagai and Oba) uses a static permittivity of 9.8 to 10.4 by axis.", "Each charge's spin was chosen in PBEsol, at a k-point that splits degenerate levels, so a higher one may be the true one. Only its likeliest places were calculated, so a lower one may have been missed. Only the nearest neighbours are listed, so longer bonds may be left out.", "The remaining notes are on the crystal's structure and ground state.", "A crystal with this formula and space group has been made, but this one began from another, predicted structure, and needn't have the same arrangement of atoms.", "The gap in r²SCAN is typically 20 to 30% too narrow, by our tests."], "caution": "Some of these results are doubtful; see the notes after them.", "values": {"host_band_gap_eV": 3.14, "stable_charges": [2, 1, 0, -1, -2], "transition_levels": [{"charges": "+2/+1", "above_valence_band_eV": 1.0, "below_conduction_band_eV": 2.14}, {"charges": "+1/0", "above_valence_band_eV": 1.53, "below_conduction_band_eV": 1.61}, {"charges": "0/-1", "above_valence_band_eV": 2.57, "below_conduction_band_eV": 0.57}, {"charges": "-1/-2", "above_valence_band_eV": 2.75, "below_conduction_band_eV": 0.39}], "capture_of_a_carrier": {"charge_before": 1, "captures": "electron", "zero_phonon_line_eV": 1.61, "relaxation_energy_eV": 0.49, "mean_phonon_energy_meV": 112, "huang_rhys_factor": 4.4, "classical_barrier_to_nonradiative_capture_eV": 0.63, "emission_peak_if_radiative_eV": 1.12, "emission_width_at_300_K_eV": 0.56}}, "structure": {"cell": {"a": 3.078, "c": 10.076}, "sites": [["Si", "2a", 0, 0, 0], ["Si", "2b", "1/3", "2/3", 0.2501], ["C", "2a", 0, 0, 0.1874], ["C", "2b", "1/3", "2/3", 0.4381]], "relaxed_in": "r²SCAN", "starting_structure": "a calculated one from the Alexandria database"}, "ground_state": {"method": "r²SCAN", "program": "our DFT code", "energy_above_hull_meV_per_atom": 0, "magnetic_order": "none"}, "notes_on_the_results": {"notes": ["VASP then relaxed the perfect cell and seven of the defect's structures in HSE06, on the same lattice. The perfect cell's atoms hardly moved. The valence-band top is the perfect cell's highest level, moved by r²SCAN's step from its k-point to the true top, and the gap of 3.1 eV is HSE06's by our DFT code.", "With r²SCAN, VASP also relaxed the states that are stable or nearly so in a larger supercell, of 184 atoms whose images lie 13.0 Å apart, and corrected them likewise. That changed their energies by −0.05 eV at +2, −0.01 eV at +1, −0.01 eV at 0, +0.02 eV at −1 and +0.01 eV at −2. HSE06 wasn't run in that cell, and its energies at those charges are given the same changes.", "As the Fermi level rises through the gap, the defect's charge goes from +2 to +1, then 0, then −1, then −2. (+2/+1) lies 1.00 eV above the valence-band top and 2.14 eV below the conduction-band bottom. (+1/0) lies 1.53 eV above the valence-band top and 1.61 eV below the conduction-band bottom. (0/−1) lies 2.57 eV above the valence-band top and 0.57 eV below the conduction-band bottom. (−1/−2) lies 2.75 eV above the valence-band top and 0.39 eV below the conduction-band bottom.", "Counting from the valence-band top, the study from r²SCAN's energies, in the same gap, has (+2/+1) at 1.11 eV; (+1/0) at 1.60 eV; (0/−1) at 2.76 eV; (−1/−2) at 2.84 eV.", "At a charge of +2, it has 1 C at 1.27 Å. At a charge of +1, with one unpaired electron and 50% of the atoms' spin on one C, it has 1 C at 1.31 Å. At a charge of 0, with two unpaired electrons and 68% of the atoms' spin on two C, it has 1 C at 1.36 Å. At a charge of −1, with one unpaired electron and 52% of the atoms' spin on one C, it has 1 C at 1.42 Å and 1 Si at 1.72 Å. At a charge of −2, it has 1 C at 1.47 Å and 1 Si at 1.70 Å.", "The defect's own relaxation in HSE06 gained 0.03 eV at +4, 0.00 eV at +3, 0.02 eV at +2, 0.01 eV at +1, 0.01 eV at 0, 0.01 eV at −1 and 0.00 eV at −2.", "At a charge of +1 the defect can capture an electron from the conduction-band bottom, which frees 1.61 eV. The atoms then move, by 1.0 amu^½ Å in mass-weighted distance, and give 0.49 eV to phonons, so the emission peaks at 1.12 eV. Of that relaxation, 0.10 eV is the correction for the cell's size, mostly for the ions' polarisation beyond it. The motion and its forces are only those within the cell. By the forces that set off that motion, the phonons' mean energy is 112 meV, and so the Huang–Rhys factor is 4.4. That makes the band 0.55 eV wide at half its height in the cold, and 0.56 eV at 300 K. The two states' parabolas cross 0.63 eV up, which is the classical barrier to capture without light. Any error in HSE06's gap passes into these energies. Stiff modes rule the phonons' mean energy, so the Huang–Rhys factor is a lower bound. In our one test, HSE06 put the emission of C in GaN 0.6 eV too low.", "The charge −1 is stable by only 0.09 eV, which is within this method's error, so it may not be stable at all. HSE06 often makes so wide a gap too narrow, by a few tenths of an eV or, in the widest, by over 2 eV, so levels may lie further from one edge or both than is given, and one just inside the true gap may be missed.", "The remaining notes are on the crystal's structure and ground state.", "Another structure of this formula is level with the crystal within the error of its estimate. The estimate rests on a stored DFT result in VASP's r²SCAN, shifted by a fit to the scale of our DFT code's r²SCAN. Only the shift depends on a structure that a learned potential relaxed."]}, "run_times": {"this_property": ["Our DFT code, r²SCAN single point (8 atoms, 192 k-points): 10 s on 4 vCPUs (Intel Xeon).", "Our DFT code, HSE06 single point with band energies (8 atoms, 192 k-points, bands at 2 k-points): 10 s on 16 vCPUs (Intel Xeon).", "Our DFT code, r²SCAN single point with band energies (8 atoms, 300 k-points, bands at 4 k-points): 7 s on 4 vCPUs (Intel Xeon).", "Our DFT code, r²SCAN DFPT Γ-point phonons, permittivity and Born charges with their ground state (8 atoms, 192 k-points, 192-point k-mesh for the density and further k-points of its own for the field's response): 13 s on 16 vCPUs (Intel Xeon).", "pydefect, finite-size charge corrections, 50 runs: 1 to 4 s each on 4 vCPUs, summing to 2.0 min.", "Its runs, timed or not, include those on the perfect crystal, and the semilocal search for the defect's structures."]}}